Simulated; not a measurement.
{"formula": "Fr5CuBi2", "space_group": "R-3m", "property": "relaxed structure and formation energy", "method": {"name": "r²SCAN+rVV10", "program": "dft", "known_error": "On compounds with a large volume per atom in our tests, it missed measured formation enthalpies by 0.06 eV per atom and volumes by 1.7% on average."}, "notes": ["A learned potential took the relaxation's first steps, and DFT finished it. No distortion of lower symmetry was looked for, except any that an order of spins or orbitals brings, so the crystal may be unstable against one.", "The values with spin–orbit coupling rest on a further run, with no atom moved. All the others leave it out.", "The hull is built from a list of measured and predicted phases of these elements, in the same method. Most of those were relaxed by a learned potential and then loosely by DFT, which in a few left the potential's cell as it was.", "A label such as Fr1 counts that element's sites, in the structure's order.", "Our list of phases has no other structure of this formula, so none was compared.", "Nearly all the compounds of Fr from which the hull is built are copies of like elements' compounds, so a missing competing phase is likelier than usual.", "Francium has no stable isotope, so this crystal is radioactive.", "Its two gaps alone don't show whether spin–orbit coupling has inverted the bands.", "With spin–orbit coupling a gap in r²SCAN+rVV10 is usually too narrow, unless the bands are inverted, so it needn't be nearer the real one than the gap without."], "caution": "Some of these results are doubtful; see the notes after them.", "values": {"formation_energy_eV_per_atom": -0.384, "energy_above_hull_meV_per_atom": 28, "band_gap_eV": 0.32, "gap_is_direct": false, "least_direct_gap_eV": 0.78, "density_g_per_cm3": 6.99, "volume_Å3_per_atom": 47.4, "magnetic_order": "none", "formation_energy_with_spin_orbit_eV_per_atom": -0.385, "band_gap_with_spin_orbit_eV": 0.2, "least_direct_gap_with_spin_orbit_eV": 0.48, "dimensions_of_bonding": 3, "is_polar": false, "nearest_neighbours_Å": {"Cu–Bi": 2.56, "Fr–Cu": 3.89, "Fr–Bi": 3.93, "Fr–Fr": 4.1}, "neighbours": {"Fr1": "8 Fr (6 at 4.10 and 2 at 4.27 Å) and 6 Bi at 4.54 Å", "Fr2": "3 Cu at 3.89 Å, 8 Fr at 4.10 to 4.71 Å and 3 Bi at 4.22 Å [3 more Bi at 5.06 Å]", "Fr3": "4 Bi (3 at 3.93 and 1 at 3.97 Å) and 7 Fr (3 at 4.10, 1 at 4.29 and 3 at 4.71 Å)", "Cu": "2 Bi at 2.56 Å (180° apart) and 6 Fr at 3.89 Å", "Bi": "1 Cu at 2.56 Å and 10 Fr at 3.93 to 4.54 Å [3 more Fr at 5.06 Å]"}, "lowest_mixture_of_other_formulas": [{"formula": "Fr3Bi", "space_group": "Fm-3m", "share_of_atoms": 0.5, "formation_energy_eV_per_atom": -0.462, "structure_is_by_analogy": true}, {"formula": "Fr2Bi", "space_group": "Pnma", "share_of_atoms": 0.375, "formation_energy_eV_per_atom": -0.481, "structure_is_by_analogy": true}, {"formula": "Cu", "share_of_atoms": 0.125}], "energy_above_that_mixture_meV_per_atom": 28}, "structure": {"cell": {"a": 6.599, "c": 30.166}, "sites": [["Fr", "3a", 0, 0, 0], ["Fr", "6c", 0, 0, 0.1415], ["Fr", "6c", 0, 0, 0.2835], ["Cu", "3b", 0, 0, 0.5], ["Bi", "6c", 0, 0, 0.415]], "relaxed_in": "r²SCAN+rVV10", "before_relaxation": {"source": "a guess, made by putting other elements into another crystal's structure, with its cell estimated from like compounds, by learned potentials and a fit to DFT's volumes", "space_group": "R-3m", "cell": {"a": 6.632, "c": 30.625}, "sites": [["Fr", "3a", 0, 0, 0], ["Fr", "6c", 0, 0, 0.1412], ["Fr", "6c", 0, 0, 0.2837], ["Cu", "3b", 0, 0, 0.5], ["Bi", "6c", 0, 0, 0.414]]}}, "notes_on_the_results": {"notes": ["With a gap as narrow as this crystal's, r²SCAN+rVV10 can put the wrong valley lowest, as it does in Ge.", "The formation energy is relative to bcc Fr (a calculated form, as the solid has never been made), fcc Cu and rhombohedral Bi.", "The relaxed crystal is itself among the listed phases, one built by analogy with a form of Cs₅CuBi₂.", "No moments survive from a start with parallel spins.", "The band gap is indirect, from the zone-boundary point k = (0.5, 0, 0.5) to Γ. The least direct gap lies at Γ. Here k is in the reciprocal axes of the conventional cell.", "In r²SCAN+rVV10, a gap as narrow as this crystal's is often half the real one, or less."]}, "run_times": {"relaxation_and_ground_state": ["The learned potential PET-MAD, first guess at the structure, which DFT may not use (8 atoms): 21 s on 4 vCPUs (Intel Xeon).", "r²SCAN+rVV10 single point, 5 runs (8 atoms): from 31 s (32 k-points, light settings) to 1.8 min (36 k-points, spin-polarised) on 4 vCPUs (Intel Xeon), summing to 5.3 min.", "r²SCAN+rVV10 relaxation (8 atoms, 49 k-points, 6 steps): 4.0 min on 4 vCPUs (Intel Xeon).", "r²SCAN+rVV10 relaxation (8 atoms, 108 k-points, 4 steps): 57 s on 16 vCPUs (Intel Xeon).", "r²SCAN+rVV10 single point with band energies (8 atoms, 64 k-points, bands at 51 k-points): 10 s on 16 vCPUs (AMD EPYC).", "r²SCAN+rVV10 single point with band energies, 2 runs (8 atoms, 64 k-points): 62 s (bands at 19 k-points) and 78 s (bands at 11 k-points) on 4 vCPUs (Intel Xeon).", "r²SCAN+rVV10+SOC single point with band energies, 2 runs (8 atoms, 32 k-points): 95 s (bands at 8 k-points) and 8.9 min (with a search for the band edges over many further k-points) on 16 vCPUs (Intel Xeon).", "Together these used 3.9 vCPU-hours."]}}